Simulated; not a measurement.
{"formula": "Cu2Co3O8", "space_group": "P-1", "property": "band gap and magnetic moments under pressure", "method": {"name": "r²SCAN+U (U = 2.3 eV on Co), from cells of slightly less and more volume with the shape and atoms relaxed, at 0 K", "program": "dft", "known_error": "In our tests of r²SCAN on nine mostly stiff crystals without moments, the gap's dE/d ln V was on average 1.0 eV from the measured one and its dE/dP 7 meV per GPa, though a soft crystal's error per GPa can be many times that, and those tests say nothing of a magnet's slopes."}, "notes": ["The remaining notes are on the crystal's structure and ground state.", "r²SCAN binds monovalent Cu in oxides too weakly against divalent Cu and the metal, by about 0.1 eV for each Cu atom in our test against measurement. So it makes Cu₂O unstable against CuO and Cu, though the real one is stable.", "r²SCAN+U can choose the wrong magnetic order, or give one to a crystal that really has none.", "With a U, an order of the d orbitals can distort a crystal far more than it really does."], "caution": "The crystal's structure or ground state is in some doubt; see the notes after the results.", "structure": {"cell": {"a": 4.845, "b": 5.209, "c": 5.525, "alpha": 107.58, "beta": 90.19, "gamma": 116.66}, "sites": [["Cu", "2i", 0.2174, 0.4428, 0.6276], ["Co", "1a", 0, 0, 0], ["Co", "2i", 0.4742, 0.9672, 0.2456], ["O", "2i", 0.0493, 0.761, 0.1655], ["O", "2i", 0.0827, 0.7744, 0.6937], ["O", "2i", 0.4468, 0.2247, 0.0743], ["O", "2i", 0.4827, 0.2512, 0.553]], "relaxed_in": "r²SCAN+U (U = 2.3 eV on Co)", "starting_structure": "a calculated one from the Alexandria database"}, "values": {"gap_slope_with_pressure_meV_per_GPa": 7.6, "gap_slope_with_log_volume_eV": -1.54, "least_direct_gap_slope_with_log_volume_eV": -1.45, "log_moment_slope_with_log_volume": 0.59, "hydrostatic_bulk_modulus_GPa": 204}, "ground_state": {"method": "r²SCAN+U", "program": "dft", "energy_above_hull_meV_per_atom": 79, "band_gap_eV": 0.25, "magnetic_order": "antiferromagnetic"}, "notes_on_the_results": {"notes": ["With 1% less and more volume (steps of 0.01 in ln V), and the shape and atoms relaxed, in the same magnetic order, the pressure changes by +2.09 and −1.99 GPa, which is a bulk modulus of 204 GPa. Each 1% of volume changes a by 0.24%, b by 0.45% and c by 0.26%, and the angles too.", "The r²SCAN+U gap changes by +15 meV when squeezed and by −15 meV when stretched, so dE/d ln V is −1.54 eV and dE/dP is 7.6 meV per GPa.", "The least direct gap changes by +14 meV when squeezed and by −15 meV when stretched, so its dE/d ln V is −1.45 eV and its dE/dP is 7.1 meV per GPa.", "The integral of the spin density's size, which is 0.38 μB per atom, changes by −0.58% when squeezed and by +0.60% when stretched, so d ln m/d ln V is 0.59.", "The remaining notes are on the crystal's structure and ground state.", "The crystal's relaxation began in space group C2/m with 13 atoms in the primitive cell, and didn't keep that symmetry.", "One compound that might be among its lowest competing phases, Cu₅Co₁₉O₃₂ (structure by analogy, space group R3m, with 56 atoms in its primitive cell), went uncalculated, so the energy above the hull may be too low.", "Against the structure on which the magnetic orders were first compared, the lowest one's relaxation strains the crystal by up to 15.4% and shifts atoms by up to 0.52 Å.", "The crystal has moments on Cu, which has no U, and in our tests on such compounds so narrow a gap in r²SCAN+U was typically a seventh of HSE06's."]}, "run_times": {"this_property": ["r²SCAN+U relaxation in a fixed cell, 9 runs (26 atoms, 168 k-points, spin-polarised): from 29 s (1 step) to 3.3 min (4 steps) on 16 vCPUs, summing to 14 min.", "r²SCAN+U single point with band energies, 2 runs (26 atoms, 168 k-points, bands at 245 k-points, spin-polarised): 1.9 to 2.0 min each on 16 vCPUs (Intel Xeon).", "Together these used 4.8 vCPU-hours."]}}